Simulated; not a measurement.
{"material": "AuAl₂ on ZnSe(001)", "family": "semiconductors under one contact", "design": {"semiconductor": "ZnSe", "face": "(001)", "contact": "AuAl2"}, "name": "AuAl₂ on ZnSe(001)", "semiconductor": "ZnSe", "semiconductor_face": "(001)", "contact": "AuAl2", "contact_structure": "fluorite type", "contact_space_group": "Fm-3m", "spin": "none, so any magnetic order is left out", "terminating_element": null, "segregated_element": null, "method": "Periodic cells of alternating semiconductor and contact, each with two interfaces and its own orientation of the contact, which takes the strain. The learned potential PET-MAD chose each cell's endings and arrangement. Our DFT code then relaxed all but the semiconductor's middle in r²SCAN (PAW, 480 eV). A barrier joins r²SCAN's Fermi level to the bulk's HSE06 band edges through the electrostatic potential in that middle, with spin–orbit coupling in the valence edge. It and the interface energy are means of the cell's two interfaces. The interface energy is against the bulk semiconductor and the strained contact, whose strain energy is the learned potential's, at the chemical potentials given, which are in the middle of any range that is left free, and against the pure element for any added atoms. That with no reservoir has each cell at the potentials that favour it least, of those that the two crystals allow. A relaxation has settled once its forces are under 0.12 eV/Å and the next step promises under 0.03 eV, or once they are under 0.35 eV/Å and two steps have gained under 0.03 eV.", "check_against_measurements": {"summary": "The calculated electron barriers were compared with 84 published values, for cleanly laid metals and a few silicides on 16 semiconductors, and their difference between two semiconductors under one contact was 0.42 eV off (root mean square), or 0.38 eV without two partly finished cases. Diamond, SiC, GaN and ZnO were then set aside, as their barriers had been 0.6 to 1.2 eV off in separate checks of changing the contact, and on the other eleven it was 0.30 eV off, against 0.58 eV for predicting none, with barriers that were 0.16 eV too low on average, and nearly 0.4 eV on ZnS, ZnTe and CdTe. The difference between two contacts on one III–V crystal was worse than predicting none, and so was that between two nitrides or other such compounds on Si or Ge. On Ge, counting a later comparison, six of the seven contacts that were calculated under 0.35 eV measure 0.49 to 0.60. The ordered alloys, InAs, GaSb, AlSb, AlP, BP, BAs, BeTe, CdSe, the polar faces of CdS, compound contacts on any of these but Si and Ge, hole barriers, interface energies and the effect of changing the face are unchecked.", "properties": {"electron barrier": {"bar": "missed, with an error in a change of 0.42 eV, against a bar of 0.40 and 1.50 for predicting no change, once two partly finished cases are counted", "least_change_taken_as_resolved": "0.45 eV"}}, "failed": {"a barrier's change between two contacts on one III–V crystal": "an error in a change of 0.22 eV, against a bar of 0.40 and 0.17 for predicting no change", "a barrier's change between two nitrides or other such compounds on Si or Ge": "an error in a change of 0.36 eV, against a bar of 0.40 and 0.26 for predicting no change"}}, "notes": ["every interface is clean and at 0 K; the search lets the outer 3 to 4 Å of each crystal mix, which for a reactive metal can take up most or all of the contact, as that may be only 11 Å thick", "the search is short and can miss the lowest arrangement, and the barriers have no image lowering or band bending", "the k-mesh is shifted to leave out the zone's centre, so states at a band's very edge aren't sampled; a negative barrier means that the Fermi level lies in the band, and its size is rough", "VASP supplied the band edges' small steps from the k-mesh to the true extrema, and the spin–orbit shift"], "caution": "Some of these results are doubtful; see the notes after them.", "electron_barrier_eV": 0.82, "hole_barrier_eV": 1.47, "hse06_band_gap_eV": 2.29, "interface_energy_J_per_m2": 0.81, "interface_energy_with_no_reservoir_J_per_m2": 1.4, "values_are": "means over the cells", "cells_without_a_result": 0, "barrier_standard_error_eV": 0.16, "barrier_standard_error_is": "from these cells' scatter", "chemical_potentials_against_the_elements_eV": {"Zn": -0.85, "Se": -0.85, "Au": -0.73, "Al": -0.36}, "cells": [{"contact_face": "(100)", "contact_strains_percent": [5.4, 5.4], "area_angstrom2": 80.3, "formula": "Al34Au16Se45Zn40", "electron_barrier_eV": 0.59, "hole_barrier_eV": 1.7, "interface_energy_J_per_m2": 0.72, "rough_electron_barriers_at_the_semiconductors_upper_and_lower_faces_from_the_field_in_its_middle_eV": [0.48, 0.69], "k_mesh": [4, 4, 1], "largest_force_eV_per_angstrom": 0.058, "relaxation_settled": true, "thickest_mixed_layer_angstrom": 0.0, "contact_atoms": 50, "contact_atoms_over_3.6_angstrom_from_the_semiconductors": 39, "structure_from_the_learned_potential": {"lattice_angstrom": [[4.007, 8.015, 0.0], [-8.015, 4.007, 0.0], [1.051, -1.065, 36.478]], "species": ["Al", "Al", "Al", "Al", "Al", "Al", "Al", "Al", "Au", "Au", "Au", "Au", "Al", "Al", "Al", "Al", "Al", "Se", "Se", "Se", "Se", "Se", "Zn", "Zn", "Zn", "Zn", "Zn", "Se", "Se", "Se", "Se", "Se", "Zn", "Zn", "Zn", "Zn", "Zn", "Se", "Se", "Se", "Se", "Se", "Zn", "Zn", "Zn", "Zn", "Zn", "Se", "Se", "Se", "Se", "Se", "Zn", "Zn", "Zn", "Zn", "Zn", "Se", "Se", "Se", "Se", "Se", "Zn", "Zn", "Zn", "Zn", "Zn", "Se", "Se", "Se", "Se", "Se", "Zn", "Zn", "Zn", "Zn", "Zn", "Se", "Se", "Se", "Se", "Se", "Zn", "Zn", "Zn", "Zn", "Zn", "Se", "Se", "Se", "Se", "Se", "Zn", "Zn", "Zn", "Zn", "Zn", "Se", "Se", "Se", "Se", "Se", "Al", "Al", "Al", "Al", "Al", "Au", "Au", "Au", "Au", "Al", "Al", "Al", "Al", "Al", "Al", "Al", "Al", "Au", "Au", "Au", "Au", "Al", "Al", "Al", "Al", "Al", "Al", "Al", "Al", "Au", "Au", "Au", "Au"], "cartesian_positions_angstrom": [[-3.615, 8.154, -15.521], [0.348, 9.411, -15.416], [-4.492, 4.087, -15.398], [-0.719, 1.676, -15.377], [-4.556, 10.723, -15.399], [0.569, 6.465, -15.321], [-6.102, 6.501, -15.361], [-2.033, 5.608, -15.277], [-6.8, 4.193, -14.391], [-2.282, 3.306, -14.27], [2.154, 4.749, -14.29], [-1.434, 7.967, -14.23], [-1.286, 10.406, -13.384], [-0.034, 3.982, -13.145], [-3.778, 8.008, -12.812], [3.284, 7.98, -12.718], [0.629, 7.922, -12.628], [-3.97, 5.979, -11.515], [0.033, 2.029, -11.407], [-0.024, 5.88, -11.332], [0.014, 9.995, -11.292], [-4.012, 9.984, -11.283], [-5.902, 6.03, -10.026], [-2.092, 6.052, -9.97], [-1.896, 2.095, -9.89], [1.954, 5.925, -9.859], [-1.979, 10.004, -9.817], [2.008, 8.023, -8.567], [-5.996, 4.05, -8.543], [-2.013, 4.065, -8.503], [-6.013, 7.952, -8.483], [-2.007, 7.991, -8.48], [0.005, 0.008, -7.109], [0.021, 8.016, -7.087], [-4.018, 4.008, -7.076], [-0.01, 4.006, -7.069], [-4.01, 8.012, -7.057], [0.001, 10.017, -5.679], [-4.008, 6.005, -5.662], [-4.008, 10.033, -5.683], [-0.006, 1.996, -5.677], [0.006, 6.016, -5.675], [2.004, 6.011, -4.25], [-2.004, 2.004, -4.25], [-2.004, 6.011, -4.25], [-2.004, 10.018, -4.25], [-6.011, 6.011, -4.25], [2.004, 8.014, -2.834], [-2.004, 4.007, -2.834], [-2.004, 8.014, -2.834], [-6.011, 4.007, -2.834], [-6.011, 8.014, -2.834], [-4.007, 8.014, -1.417], [0.0, 0.0, -1.417], [0.0, 4.007, -1.417], [0.0, 8.014, -1.417], [-4.007, 4.007, -1.417], [-4.007, 10.018, 0.0], [0.0, 2.004, 0.0], [0.0, 6.011, 0.0], [0.0, 10.018, 0.0], [-4.007, 6.011, 0.0], [-2.004, 6.011, 1.417], [-2.004, 10.018, 1.417], [-6.011, 6.011, 1.417], [2.004, 6.011, 1.417], [-2.004, 2.004, 1.417], [-2.004, 8.014, 2.834], [-6.011, 4.007, 2.834], [-6.011, 8.014, 2.834], [2.004, 8.014, 2.834], [-2.004, 4.007, 2.834], [0.0, 4.007, 4.25], [0.0, 8.014, 4.25], [-4.007, 4.007, 4.25], [-4.007, 8.014, 4.25], [0.0, 0.0, 4.25], [-0.003, 6.01, 5.667], [-0.013, 10.024, 5.678], [-4.018, 6.01, 5.686], [-4.0, 10.019, 5.686], [0.008, 1.997, 5.678], [-2.006, 2.004, 7.054], [1.998, 6.003, 7.063], [-2.003, 6.018, 7.064], [-6.016, 5.987, 7.101], [-2.002, 10.04, 7.102], [1.964, 8.014, 8.485], [-1.976, 4.007, 8.487], [-1.982, 8.011, 8.515], [1.978, 4.008, 8.514], [-6.014, 4.006, 8.589], [-4.009, 8.018, 9.847], [-0.086, 0.052, 9.913], [-3.932, 3.957, 9.919], [-0.013, 3.984, 9.933], [0.008, 8.042, 9.939], [-4.089, 10.007, 11.314], [-3.941, 6.027, 11.315], [-0.065, 2.02, 11.402], [-0.0, 6.006, 11.413], [-3.961, 1.988, 11.41], [-5.992, 5.349, 12.735], [-2.051, 10.708, 12.742], [2.01, 5.622, 12.9], [-2.014, 6.383, 12.887], [-2.011, 2.003, 13.204], [-1.677, 8.652, 14.268], [1.695, 3.377, 14.294], [-2.72, 4.258, 14.305], [2.738, 7.765, 14.302], [-4.731, 5.65, 15.345], [-3.283, 10.366, 15.346], [-0.501, 4.006, 15.435], [0.512, 8.037, 15.41], [0.37, 1.347, 15.402], [-4.378, 2.676, 15.392], [-2.102, 6.506, 15.546], [2.099, 5.532, 15.575], [-6.018, 4.008, 16.932], [-2.008, 2.024, 16.743], [-4.012, 8.014, 16.655], [-0.003, 6.025, 16.995], [-5.024, 6.07, 18.226], [-0.954, 3.938, 18.301], [-3.015, 9.979, 18.22], [0.955, 8.102, 18.257], [-0.012, 1.06, 18.261], [-4.022, 2.962, 18.256], [2.024, 4.919, 18.309], [-2.029, 7.113, 18.246], [-1.043, 9.032, 19.808], [2.968, 7.022, 19.543], [-2.989, 5.012, 19.528], [1.04, 2.995, 19.8]]}, "structure_relaxed_in_r2scan": {"lattice_angstrom": [[4.007, 8.015, 0.0], [-8.015, 4.007, 0.0], [0.986, -1.041, 36.475]], "species": ["Al", "Al", "Al", "Al", "Al", "Al", "Al", "Al", "Au", "Au", "Au", "Au", "Al", "Al", "Al", "Al", "Al", "Se", "Se", "Se", "Se", "Se", "Zn", "Zn", "Zn", "Zn", "Zn", "Se", "Se", "Se", "Se", "Se", "Zn", "Zn", "Zn", "Zn", "Zn", "Se", "Se", "Se", "Se", "Se", "Zn", "Zn", "Zn", "Zn", "Zn", "Se", "Se", "Se", "Se", "Se", "Zn", "Zn", "Zn", "Zn", "Zn", "Se", "Se", "Se", "Se", "Se", "Zn", "Zn", "Zn", "Zn", "Zn", "Se", "Se", "Se", "Se", "Se", "Zn", "Zn", "Zn", "Zn", "Zn", "Se", "Se", "Se", "Se", "Se", "Zn", "Zn", "Zn", "Zn", "Zn", "Se", "Se", "Se", "Se", "Se", "Zn", "Zn", "Zn", "Zn", "Zn", "Se", "Se", "Se", "Se", "Se", "Al", "Al", "Al", "Al", "Al", "Au", "Au", "Au", "Au", "Al", "Al", "Al", "Al", "Al", "Al", "Al", "Al", "Au", "Au", "Au", "Au", "Al", "Al", "Al", "Al", "Al", "Al", "Al", "Al", "Au", "Au", "Au", "Au"], "cartesian_positions_angstrom": [[-3.57, 8.131, -15.519], [0.364, 9.391, -15.426], [-4.492, 4.087, -15.366], [-0.71, 1.676, -15.371], [-4.525, 10.684, -15.395], [0.589, 6.444, -15.322], [-6.097, 6.466, -15.386], [-1.988, 5.571, -15.266], [-6.82, 4.2, -14.377], [-2.282, 3.285, -14.26], [2.179, 4.693, -14.311], [-1.4, 7.923, -14.208], [-1.296, 10.382, -13.427], [-0.027, 3.987, -13.166], [-3.773, 8.042, -12.816], [3.285, 8.004, -12.71], [0.642, 7.928, -12.604], [-3.98, 6.014, -11.509], [0.014, 2.05, -11.379], [-0.027, 5.881, -11.317], [-0.003, 9.994, -11.276], [-4.04, 9.993, -11.255], [-5.913, 6.045, -10.039], [-2.099, 6.065, -9.989], [-1.921, 2.118, -9.89], [1.943, 5.91, -9.853], [-1.994, 10.004, -9.834], [2.0, 8.027, -8.556], [-6.002, 4.054, -8.535], [-2.021, 4.084, -8.482], [-6.018, 7.947, -8.453], [-2.012, 7.997, -8.465], [-0.003, 0.01, -7.125], [0.021, 8.018, -7.097], [-4.027, 4.01, -7.085], [-0.018, 4.008, -7.07], [-4.012, 8.012, -7.057], [-0.0, 10.019, -5.669], [-4.009, 6.005, -5.649], [-4.007, 10.037, -5.673], [-0.008, 1.995, -5.666], [0.006, 6.019, -5.663], [2.004, 6.011, -4.25], [-2.004, 2.004, -4.25], [-2.004, 6.011, -4.25], [-2.004, 10.018, -4.25], [-6.011, 6.011, -4.25], [2.004, 8.014, -2.834], [-2.004, 4.007, -2.834], [-2.004, 8.014, -2.834], [-6.011, 4.007, -2.834], [-6.011, 8.014, -2.834], [-4.007, 8.014, -1.417], [0.0, 0.0, -1.417], [0.0, 4.007, -1.417], [0.0, 8.014, -1.417], [-4.007, 4.007, -1.417], [-4.007, 10.018, 0.0], [0.0, 2.004, 0.0], [0.0, 6.011, 0.0], [0.0, 10.018, 0.0], [-4.007, 6.011, 0.0], [-2.004, 6.011, 1.417], [-2.004, 10.018, 1.417], [-6.011, 6.011, 1.417], [2.004, 6.011, 1.417], [-2.004, 2.004, 1.417], [-2.004, 8.014, 2.834], [-6.011, 4.007, 2.834], [-6.011, 8.014, 2.834], [2.004, 8.014, 2.834], [-2.004, 4.007, 2.834], [0.0, 4.007, 4.25], [0.0, 8.014, 4.25], [-4.007, 4.007, 4.25], [-4.007, 8.014, 4.25], [0.0, 0.0, 4.25], [-0.003, 6.011, 5.655], [-0.014, 10.025, 5.666], [-4.019, 6.011, 5.678], [-3.999, 10.019, 5.678], [0.009, 1.997, 5.667], [-2.006, 2.007, 7.058], [1.997, 6.002, 7.07], [-2.003, 6.02, 7.073], [-6.016, 5.985, 7.114], [-2.001, 10.043, 7.115], [1.95, 8.017, 8.463], [-1.964, 4.008, 8.471], [-1.98, 8.012, 8.506], [1.974, 4.011, 8.502], [-6.012, 4.007, 8.576], [-4.012, 8.015, 9.855], [-0.102, 0.056, 9.904], [-3.916, 3.953, 9.924], [-0.012, 3.993, 9.959], [0.006, 8.044, 9.965], [-4.089, 10.019, 11.277], [-3.944, 6.022, 11.29], [-0.058, 2.008, 11.372], [0.004, 6.015, 11.431], [-3.954, 1.998, 11.395], [-5.982, 5.338, 12.715], [-2.065, 10.7, 12.709], [2.041, 5.6, 12.893], [-2.036, 6.379, 12.887], [-1.975, 2.022, 13.23], [-1.638, 8.667, 14.234], [1.706, 3.348, 14.277], [-2.69, 4.278, 14.297], [2.742, 7.738, 14.278], [-4.713, 5.64, 15.355], [-3.274, 10.34, 15.342], [-0.498, 3.965, 15.438], [0.544, 8.072, 15.415], [0.356, 1.345, 15.393], [-4.346, 2.679, 15.385], [-2.099, 6.528, 15.537], [2.1, 5.506, 15.546], [-6.023, 3.989, 16.922], [-2.006, 2.045, 16.843], [-4.013, 8.016, 16.686], [0.005, 6.026, 16.964], [-5.041, 6.06, 18.21], [-0.956, 3.965, 18.336], [-3.024, 9.991, 18.228], [0.937, 8.102, 18.268], [-0.01, 1.039, 18.279], [-4.047, 2.96, 18.302], [2.014, 4.934, 18.287], [-2.014, 7.1, 18.24], [-1.064, 9.022, 19.784], [2.937, 7.017, 19.542], [-3.012, 5.02, 19.523], [1.048, 2.997, 19.74]]}}, {"contact_face": "(110)", "contact_strains_percent": [0.0, -5.7], "area_angstrom2": 96.3, "formula": "Al50Au23Se55Zn48", "electron_barrier_eV": 0.76, "hole_barrier_eV": 1.53, "interface_energy_J_per_m2": 0.89, "k_mesh": [6, 2, 1], "largest_force_eV_per_angstrom": 0.056, "relaxation_settled": true, "thickest_mixed_layer_angstrom": 0.7, "contact_atoms": 73, "contact_atoms_over_3.6_angstrom_from_the_semiconductors": 57, "structure_from_the_learned_potential": {"lattice_angstrom": [[4.007, 4.007, 0.0], [-12.022, 12.022, 0.0], [-3.549, 6.976, 38.953]], "species": ["Al", "Al", "Al", "Al", "Al", "Al", "Al", "Al", "Au", "Au", "Au", "Au", "Au", "Al", "Se", "Al", "Au", "Al", "Al", "Al", "Se", "Se", "Se", "Se", "Se", "Se", "Zn", "Zn", "Zn", "Zn", "Zn", "Zn", "Se", "Se", "Se", "Se", "Se", "Se", "Zn", "Zn", "Zn", "Zn", "Zn", "Zn", "Se", "Se", "Se", "Se", "Se", "Se", "Zn", "Zn", "Zn", "Zn", "Zn", "Zn", "Se", "Se", "Se", "Se", "Se", "Se", "Zn", "Zn", "Zn", "Zn", "Zn", "Zn", "Se", "Se", "Se", "Se", "Se", "Se", "Zn", "Zn", "Zn", "Zn", "Zn", "Zn", "Se", "Se", "Se", "Se", "Se", "Se", "Zn", "Zn", "Zn", "Zn", "Zn", "Zn", "Se", "Se", "Se", "Se", "Se", "Se", "Zn", "Zn", "Zn", "Zn", "Zn", "Zn", "Se", "Se", "Se", "Se", "Se", "Se", "Zn", "Zn", "Zn", "Zn", "Zn", "Zn", "Se", "Se", "Se", "Se", "Se", "Se", "Al", "Al", "Al", "Al", "Al", "Au", "Au", "Au", "Au", "Au", "Al", "Al", "Al", "Al", "Al", "Al", "Al", "Al", "Al", "Al", "Al", "Al", "Al", "Al", "Al", "Al", "Au", "Au", "Au", "Au", "Al", "Al", "Al", "Al", "Al", "Al", "Al", "Al", "Au", "Au", "Au", "Au", "Al", "Al", "Al", "Al", "Al", "Al", "Al", "Al", "Au", "Au", "Au", "Au"], "cartesian_positions_angstrom": [[-7.193, 7.562, -15.423], [-8.083, 12.94, -15.164], [1.037, 3.919, -15.372], [-4.204, 4.852, -15.34], [-5.207, 9.778, -15.251], [-2.047, 6.606, -15.332], [-9.957, 10.784, -15.016], [-0.975, 2.03, -15.17], [-8.472, 15.497, -15.101], [-2.747, 9.044, -15.256], [-5.605, 12.267, -14.955], [0.458, 6.368, -15.085], [-10.598, 13.777, -14.112], [-3.953, 7.025, -13.635], [-6.009, 8.356, -13.414], [-0.72, 4.724, -13.363], [-8.846, 11.855, -13.006], [-3.096, 3.842, -12.955], [-4.452, 12.101, -12.717], [-11.689, 11.893, -12.675], [-4.049, 10.081, -11.432], [-3.934, 5.85, -11.471], [-7.996, 13.944, -11.288], [0.036, 1.911, -11.334], [0.126, 6.03, -11.386], [-8.164, 10.04, -11.27], [-6.058, 6.09, -10.032], [-5.994, 10.056, -9.954], [-10.024, 14.006, -9.88], [-1.941, 6.074, -9.983], [-1.896, 1.912, -9.86], [-6.084, 14.01, -9.77], [-1.996, 8.072, -8.6], [-1.989, 4.027, -8.588], [-5.981, 8.035, -8.556], [-10.018, 12.027, -8.435], [-6.032, 11.984, -8.448], [1.987, 3.966, -8.451], [-3.999, 4.029, -7.136], [-7.983, 7.994, -7.098], [-3.984, 8.02, -7.115], [-0.038, 4.025, -7.068], [-12.03, 12.025, -7.04], [-8.021, 12.0, -7.02], [-8.012, 9.98, -5.662], [-8.014, 14.022, -5.651], [-4.002, 6.017, -5.704], [-3.997, 10.006, -5.684], [-0.011, 2.021, -5.664], [-0.006, 6.043, -5.695], [-2.004, 10.018, -4.25], [-6.011, 10.018, -4.25], [2.004, 6.011, -4.25], [-2.004, 6.011, -4.25], [-6.011, 14.025, -4.25], [2.004, 2.004, -4.25], [-6.011, 8.014, -2.834], [-6.011, 12.022, -2.834], [-2.004, 4.007, -2.834], [-2.004, 8.014, -2.834], [-10.018, 12.022, -2.834], [2.004, 4.007, -2.834], [0.0, 8.014, -1.417], [-4.007, 8.014, -1.417], [4.007, 4.007, -1.417], [0.0, 4.007, -1.417], [-4.007, 12.022, -1.417], [-8.014, 12.022, -1.417], [-4.007, 6.011, 0.0], [-4.007, 10.018, 0.0], [0.0, 2.004, 0.0], [0.0, 6.011, 0.0], [-8.014, 10.018, 0.0], [-8.014, 14.025, 0.0], [2.004, 6.011, 1.417], [-2.004, 6.011, 1.417], [-6.011, 14.025, 1.417], [2.004, 2.004, 1.417], [-2.004, 10.018, 1.417], [-6.011, 10.018, 1.417], [-2.004, 4.007, 2.834], [-2.004, 8.014, 2.834], [-10.018, 12.022, 2.834], [2.004, 4.007, 2.834], [-6.011, 8.014, 2.834], [-6.011, 12.022, 2.834], [4.007, 4.007, 4.25], [0.0, 4.007, 4.25], [-4.007, 12.022, 4.25], [-8.014, 12.022, 4.25], [0.0, 8.014, 4.25], [-4.007, 8.014, 4.25], [-0.011, 2.008, 5.675], [-0.002, 6.014, 5.685], [-8.026, 10.014, 5.671], [-8.024, 14.028, 5.669], [-4.001, 6.01, 5.678], [-4.002, 10.013, 5.68], [-1.991, 9.978, 7.083], [-6.019, 10.024, 7.061], [-2.003, 6.025, 7.096], [1.995, 2.052, 7.071], [2.001, 6.0, 7.097], [-6.025, 14.009, 7.071], [-6.011, 8.003, 8.47], [-10.047, 12.039, 8.441], [-1.993, 4.012, 8.512], [-6.049, 12.006, 8.518], [-1.987, 8.006, 8.575], [1.999, 4.018, 8.556], [-8.001, 7.96, 9.851], [-4.056, 8.03, 9.911], [-0.026, 3.99, 9.96], [-3.94, 3.973, 9.958], [-11.978, 12.094, 9.926], [-8.112, 12.032, 9.886], [-4.011, 10.027, 11.384], [-8.077, 9.97, 11.288], [-4.004, 6.022, 11.362], [0.061, 2.027, 11.4], [-0.033, 5.998, 11.471], [-7.986, 14.038, 11.303], [2.084, 5.735, 12.801], [-6.105, 13.284, 12.669], [-6.113, 10.549, 12.749], [-2.129, 6.816, 12.97], [-1.955, 9.377, 12.938], [2.413, 3.125, 13.104], [-1.453, 3.012, 14.972], [-10.024, 12.411, 14.85], [-4.165, 6.219, 14.868], [-6.899, 9.416, 14.894], [-7.452, 11.992, 14.813], [0.054, 7.626, 14.898], [-4.385, 8.802, 14.819], [3.391, 4.548, 14.942], [-6.641, 6.902, 15.019], [1.076, 2.781, 15.119], [-1.708, 5.517, 15.208], [-9.435, 9.951, 15.09], [-2.234, 2.229, 17.318], [-5.115, 5.235, 17.147], [-8.032, 8.358, 17.072], [-11.146, 11.359, 17.061], [-3.217, 7.269, 17.112], [-6.097, 10.35, 17.177], [-9.112, 13.281, 17.131], [-0.259, 4.154, 17.206], [-3.608, 9.808, 17.131], [-6.567, 12.86, 17.089], [2.312, 3.745, 17.153], [-0.723, 6.698, 17.264], [-1.634, 5.754, 19.506], [-4.586, 8.804, 19.323], [-7.63, 11.822, 19.239], [1.341, 2.755, 19.36], [-2.621, 10.806, 19.299], [-5.625, 13.772, 19.321], [3.316, 4.724, 19.36], [0.313, 7.743, 19.423], [-7.107, 9.317, 19.327], [-10.17, 12.27, 19.283], [-1.172, 3.232, 19.48], [-4.128, 6.269, 19.335], [-5.062, 5.329, 21.586], [-8.114, 8.322, 21.48], [-11.214, 11.214, 21.409], [-2.139, 2.259, 21.711], [-6.115, 10.239, 21.567], [-9.207, 13.173, 21.517], [-0.213, 4.253, 21.691], [-3.143, 7.321, 21.539], [-6.657, 12.728, 21.457], [2.32, 3.71, 21.554], [-0.634, 6.791, 21.678], [-3.588, 9.845, 21.478]]}, "structure_relaxed_in_r2scan": {"lattice_angstrom": [[4.007, 4.007, 0.0], [-12.022, 12.022, 0.0], [-3.545, 7.01, 38.897]], "species": ["Al", "Al", "Al", "Al", "Al", "Al", "Al", "Al", "Au", "Au", "Au", "Au", "Au", "Al", "Se", "Al", "Au", "Al", "Al", "Al", "Se", "Se", "Se", "Se", "Se", "Se", "Zn", "Zn", "Zn", "Zn", "Zn", "Zn", "Se", "Se", "Se", "Se", "Se", "Se", "Zn", "Zn", "Zn", "Zn", "Zn", "Zn", "Se", "Se", "Se", "Se", "Se", "Se", "Zn", "Zn", "Zn", "Zn", "Zn", "Zn", "Se", "Se", "Se", "Se", "Se", "Se", "Zn", "Zn", "Zn", "Zn", "Zn", "Zn", "Se", "Se", "Se", "Se", "Se", "Se", "Zn", "Zn", "Zn", "Zn", "Zn", "Zn", "Se", "Se", "Se", "Se", "Se", "Se", "Zn", "Zn", "Zn", "Zn", "Zn", "Zn", "Se", "Se", "Se", "Se", "Se", "Se", "Zn", "Zn", "Zn", "Zn", "Zn", "Zn", "Se", "Se", "Se", "Se", "Se", "Se", "Zn", "Zn", "Zn", "Zn", "Zn", "Zn", "Se", "Se", "Se", "Se", "Se", "Se", "Al", "Al", "Al", "Al", "Al", "Au", "Au", "Au", "Au", "Au", "Al", "Al", "Al", "Al", "Al", "Al", "Al", "Al", "Al", "Al", "Al", "Al", "Al", "Al", "Al", "Al", "Au", "Au", "Au", "Au", "Al", "Al", "Al", "Al", "Al", "Al", "Al", "Al", "Au", "Au", "Au", "Au", "Al", "Al", "Al", "Al", "Al", "Al", "Al", "Al", "Au", "Au", "Au", "Au"], "cartesian_positions_angstrom": [[-7.167, 7.545, -15.366], [-8.077, 12.91, -15.186], [0.996, 3.92, -15.379], [-4.186, 4.849, -15.308], [-5.186, 9.755, -15.228], [-2.06, 6.611, -15.326], [-9.981, 10.779, -15.055], [-1.0, 1.998, -15.19], [-8.498, 15.465, -15.114], [-2.733, 9.042, -15.244], [-5.612, 12.251, -14.981], [0.445, 6.366, -15.093], [-10.605, 13.8, -14.084], [-3.981, 7.053, -13.637], [-6.009, 8.392, -13.371], [-0.675, 4.716, -13.331], [-8.854, 11.816, -13.051], [-3.055, 3.85, -12.967], [-4.476, 12.134, -12.713], [-11.658, 11.871, -12.686], [-4.056, 10.118, -11.399], [-3.945, 5.861, -11.471], [-7.996, 13.923, -11.297], [0.045, 1.886, -11.33], [0.133, 6.054, -11.374], [-8.176, 10.041, -11.219], [-6.048, 6.102, -10.043], [-6.004, 10.054, -9.95], [-10.018, 14.008, -9.896], [-1.95, 6.085, -10.0], [-1.89, 1.909, -9.869], [-6.105, 14.011, -9.754], [-1.997, 8.077, -8.591], [-1.983, 4.029, -8.588], [-5.98, 8.034, -8.538], [-10.022, 12.036, -8.417], [-6.039, 11.982, -8.424], [1.988, 3.966, -8.445], [-3.997, 4.03, -7.152], [-7.984, 7.992, -7.103], [-3.979, 8.018, -7.12], [-0.041, 4.029, -7.08], [-12.033, 12.029, -7.044], [-8.026, 11.998, -7.018], [-8.012, 9.979, -5.649], [-8.016, 14.026, -5.641], [-4.0, 6.014, -5.694], [-3.996, 10.004, -5.672], [-0.012, 2.025, -5.656], [-0.004, 6.045, -5.689], [-2.004, 10.018, -4.25], [-6.011, 10.018, -4.25], [2.004, 6.011, -4.25], [-2.004, 6.011, -4.25], [-6.011, 14.025, -4.25], [2.004, 2.004, -4.25], [-6.011, 8.014, -2.834], [-6.011, 12.022, -2.834], [-2.004, 4.007, -2.834], [-2.004, 8.014, -2.834], [-10.018, 12.022, -2.834], [2.004, 4.007, -2.834], [0.0, 8.014, -1.417], [-4.007, 8.014, -1.417], [4.007, 4.007, -1.417], [0.0, 4.007, -1.417], [-4.007, 12.022, -1.417], [-8.014, 12.022, -1.417], [-4.007, 6.011, 0.0], [-4.007, 10.018, 0.0], [0.0, 2.004, 0.0], [0.0, 6.011, 0.0], [-8.014, 10.018, 0.0], [-8.014, 14.025, 0.0], [2.004, 6.011, 1.417], [-2.004, 6.011, 1.417], [-6.011, 14.025, 1.417], [2.004, 2.004, 1.417], [-2.004, 10.018, 1.417], [-6.011, 10.018, 1.417], [-2.004, 4.007, 2.834], [-2.004, 8.014, 2.834], [-10.018, 12.022, 2.834], [2.004, 4.007, 2.834], [-6.011, 8.014, 2.834], [-6.011, 12.022, 2.834], [4.007, 4.007, 4.25], [0.0, 4.007, 4.25], [-4.007, 12.022, 4.25], [-8.014, 12.022, 4.25], [0.0, 8.014, 4.25], [-4.007, 8.014, 4.25], [-0.014, 2.008, 5.666], [-0.005, 6.014, 5.676], [-8.027, 10.013, 5.663], [-8.026, 14.028, 5.658], [-4.001, 6.01, 5.672], [-4.0, 10.012, 5.672], [-1.991, 9.972, 7.095], [-6.019, 10.02, 7.068], [-2.005, 6.032, 7.107], [1.993, 2.05, 7.079], [1.998, 5.999, 7.105], [-6.03, 14.004, 7.082], [-6.009, 7.998, 8.463], [-10.052, 12.037, 8.436], [-2.002, 4.015, 8.5], [-6.053, 12.001, 8.505], [-1.988, 8.007, 8.578], [1.994, 4.016, 8.544], [-8.007, 7.95, 9.853], [-4.062, 8.017, 9.935], [-0.035, 3.987, 9.958], [-3.937, 3.981, 9.98], [-11.983, 12.098, 9.936], [-8.118, 12.033, 9.895], [-4.017, 10.026, 11.37], [-8.092, 9.956, 11.28], [-3.992, 6.022, 11.39], [0.034, 2.036, 11.388], [-0.025, 5.989, 11.454], [-7.985, 14.038, 11.291], [2.066, 5.74, 12.816], [-6.112, 13.205, 12.612], [-6.115, 10.532, 12.72], [-2.105, 6.83, 12.969], [-1.928, 9.365, 12.966], [2.41, 3.181, 13.113], [-1.419, 3.035, 14.989], [-10.046, 12.385, 14.978], [-4.148, 6.234, 14.914], [-6.915, 9.408, 14.894], [-7.507, 11.96, 14.864], [0.085, 7.632, 14.891], [-4.401, 8.814, 14.813], [3.396, 4.561, 14.979], [-6.619, 6.875, 15.019], [1.125, 2.748, 15.148], [-1.703, 5.557, 15.208], [-9.494, 9.926, 15.058], [-2.197, 2.215, 17.325], [-5.121, 5.248, 17.147], [-8.06, 8.352, 17.032], [-11.13, 11.32, 17.117], [-3.171, 7.267, 17.13], [-6.095, 10.337, 17.17], [-9.105, 13.292, 17.181], [-0.228, 4.171, 17.174], [-3.624, 9.797, 17.12], [-6.588, 12.822, 17.096], [2.338, 3.755, 17.177], [-0.663, 6.727, 17.245], [-1.628, 5.771, 19.437], [-4.606, 8.821, 19.307], [-7.622, 11.802, 19.252], [1.355, 2.763, 19.359], [-2.622, 10.801, 19.271], [-5.634, 13.779, 19.272], [3.328, 4.734, 19.375], [0.335, 7.756, 19.405], [-7.131, 9.293, 19.283], [-10.162, 12.279, 19.318], [-1.149, 3.258, 19.44], [-4.133, 6.286, 19.332], [-5.083, 5.335, 21.546], [-8.111, 8.332, 21.458], [-11.208, 11.216, 21.415], [-2.139, 2.263, 21.638], [-6.121, 10.256, 21.482], [-9.184, 13.192, 21.509], [-0.202, 4.267, 21.655], [-3.134, 7.33, 21.51], [-6.639, 12.745, 21.414], [2.316, 3.726, 21.548], [-0.64, 6.803, 21.623], [-3.602, 9.847, 21.441]]}}, {"contact_face": "(110)", "contact_strains_percent": [0.0, -5.7], "area_angstrom2": 96.3, "formula": "Al51Au24Se55Zn47", "electron_barrier_eV": 1.12, "hole_barrier_eV": 1.17, "interface_energy_J_per_m2": 0.83, "rough_electron_barriers_at_the_semiconductors_upper_and_lower_faces_from_the_field_in_its_middle_eV": [1.44, 0.8], "k_mesh": [4, 2, 1], "largest_force_eV_per_angstrom": 0.062, "relaxation_settled": true, "thickest_mixed_layer_angstrom": 0.8, "contact_atoms": 75, "contact_atoms_over_3.6_angstrom_from_the_semiconductors": 60, "structure_from_the_learned_potential": {"lattice_angstrom": [[8.015, 0.0, 0.0], [0.0, 12.022, 0.0], [-2.188, 1.385, 38.994]], "species": ["Al", "Al", "Al", "Al", "Al", "Al", "Al", "Al", "Au", "Au", "Au", "Au", "Au", "Se", "Al", "Au", "Al", "Al", "Al", "Al", "Se", "Se", "Se", "Se", "Se", "Se", "Zn", "Zn", "Zn", "Zn", "Zn", "Zn", "Se", "Se", "Se", "Se", "Se", "Se", "Zn", "Zn", "Zn", "Zn", "Zn", "Zn", "Se", "Se", "Se", "Se", "Se", "Se", "Zn", "Zn", "Zn", "Zn", "Zn", "Zn", "Se", "Se", "Se", "Se", "Se", "Se", "Zn", "Zn", "Zn", "Zn", "Zn", "Zn", "Se", "Se", "Se", "Se", "Se", "Se", "Zn", "Zn", "Zn", "Zn", "Zn", "Zn", "Se", "Se", "Se", "Se", "Se", "Se", "Zn", "Zn", "Zn", "Zn", "Zn", "Zn", "Se", "Se", "Se", "Se", "Se", "Se", "Zn", "Zn", "Zn", "Zn", "Zn", "Zn", "Se", "Se", "Se", "Se", "Se", "Se", "Zn", "Zn", "Zn", "Zn", "Zn", "Se", "Se", "Se", "Se", "Se", "Se", "Al", "Al", "Al", "Al", "Al", "Al", "Au", "Au", "Au", "Au", "Au", "Al", "Al", "Au", "Al", "Al", "Al", "Al", "Al", "Al", "Al", "Al", "Al", "Al", "Al", "Al", "Al", "Al", "Au", "Au", "Au", "Au", "Al", "Al", "Al", "Al", "Al", "Al", "Al", "Al", "Au", "Au", "Au", "Au", "Al", "Al", "Al", "Al", "Al", "Al", "Al", "Al", "Au", "Au", "Au", "Au"], "cartesian_positions_angstrom": [[2.24, 1.661, -15.283], [2.131, 10.542, -15.302], [6.252, 1.613, -15.131], [6.399, 10.641, -15.156], [2.279, 7.489, -15.259], [6.221, 7.479, -15.261], [6.274, 4.725, -15.275], [2.228, 4.738, -15.237], [4.254, 3.189, -15.186], [0.218, 3.227, -15.223], [0.211, 8.914, -15.202], [4.262, 9.143, -15.061], [4.325, 6.061, -14.227], [2.223, 0.073, -13.441], [4.401, 11.031, -13.265], [6.681, 0.139, -13.119], [0.731, 8.146, -12.821], [0.754, 3.894, -12.82], [3.347, 7.956, -12.657], [3.4, 3.906, -12.698], [8.015, 6.018, -11.556], [7.953, 1.996, -11.442], [7.991, 10.047, -11.428], [4.051, 1.998, -11.33], [4.062, 9.841, -11.171], [3.987, 5.949, -11.23], [1.998, 1.966, -10.01], [6.019, 2.108, -9.936], [1.885, 10.07, -9.908], [6.092, 6.003, -9.929], [6.164, 9.952, -9.839], [1.883, 5.998, -9.901], [6.033, 0.021, -8.56], [1.957, 3.98, -8.543], [1.981, 8.022, -8.531], [2.004, 0.02, -8.508], [6.033, 4.052, -8.478], [6.043, 7.962, -8.47], [4.036, 0.002, -7.107], [8.006, 0.009, -7.093], [3.977, 4.018, -7.11], [3.993, 8.003, -7.085], [0.011, 4.007, -7.055], [0.023, 8.007, -7.042], [4.008, 2.009, -5.695], [3.999, 6.006, -5.679], [4.01, 10.017, -5.693], [-0.001, 1.998, -5.669], [0.006, 6.006, -5.655], [0.0, 10.027, -5.676], [6.011, 10.018, -4.25], [6.011, 2.004, -4.25], [6.011, 6.011, -4.25], [2.004, 10.018, -4.25], [2.004, 2.004, -4.25], [2.004, 6.011, -4.25], [6.011, 12.022, -2.834], [6.011, 4.007, -2.834], [6.011, 8.014, -2.834], [2.004, 12.022, -2.834], [2.004, 4.007, -2.834], [2.004, 8.014, -2.834], [0.0, 8.014, -1.417], [0.0, 0.0, -1.417], [0.0, 4.007, -1.417], [4.007, 8.014, -1.417], [4.007, 0.0, -1.417], [4.007, 4.007, -1.417], [0.0, 10.018, 0.0], [0.0, 2.004, 0.0], [0.0, 6.011, 0.0], [4.007, 10.018, 0.0], [4.007, 2.004, 0.0], [4.007, 6.011, 0.0], [2.004, 6.011, 1.417], [2.004, 10.018, 1.417], [2.004, 2.004, 1.417], [6.011, 6.011, 1.417], [6.011, 10.018, 1.417], [6.011, 2.004, 1.417], [2.004, 8.014, 2.834], [2.004, 12.022, 2.834], [2.004, 4.007, 2.834], [6.011, 8.014, 2.834], [6.011, 12.022, 2.834], [6.011, 4.007, 2.834], [4.007, 4.007, 4.25], [4.007, 8.014, 4.25], [4.007, 0.0, 4.25], [0.0, 4.007, 4.25], [0.0, 8.014, 4.25], [0.0, 0.0, 4.25], [3.998, 6.012, 5.654], [4.005, 10.028, 5.676], [3.999, 1.993, 5.666], [0.001, 6.009, 5.655], [-0.006, 10.031, 5.672], [0.014, 1.993, 5.663], [6.016, 1.966, 7.048], [6.001, 6.165, 7.065], [2.007, 1.989, 7.095], [2.007, 6.131, 7.09], [2.004, 9.914, 7.106], [6.004, 9.916, 7.115], [6.023, 4.021, 8.364], [2.001, 4.013, 8.479], [1.806, 8.017, 8.564], [2.001, 12.019, 8.56], [6.023, 12.023, 8.539], [6.139, 8.021, 8.593], [3.959, 8.022, 9.519], [4.073, 3.994, 9.764], [7.954, 4.046, 9.808], [4.021, 0.031, 9.924], [-0.003, 12.03, 9.97], [8.01, 6.073, 11.137], [4.056, 6.011, 11.173], [0.009, 9.937, 11.258], [4.035, 9.945, 11.283], [4.112, 2.1, 11.391], [7.941, 2.111, 11.395], [1.971, 5.561, 12.419], [2.022, 2.773, 12.603], [1.972, 9.772, 12.633], [6.088, 9.171, 12.68], [6.089, 6.466, 12.694], [6.046, 2.176, 13.246], [2.038, 7.59, 13.945], [6.046, 4.62, 14.599], [2.033, 1.363, 14.652], [2.045, 4.42, 14.784], [6.043, 10.364, 14.931], [4.35, 0.201, 14.885], [7.73, 0.207, 14.862], [2.038, 10.617, 15.042], [4.021, 6.102, 14.966], [0.066, 6.093, 14.989], [3.993, 8.953, 15.042], [0.08, 8.946, 15.063], [4.163, 2.964, 15.11], [7.936, 2.972, 15.099], [2.045, 9.142, 17.242], [2.048, 3.049, 17.232], [6.052, 9.03, 17.207], [6.055, 3.118, 17.193], [6.055, 11.858, 17.183], [6.049, 5.9, 17.112], [2.05, 11.946, 17.305], [2.049, 5.814, 17.143], [4.023, 7.462, 17.181], [4.092, 1.492, 17.246], [0.073, 7.457, 17.204], [0.007, 1.492, 17.22], [0.066, 6.046, 19.367], [0.029, 0.076, 19.409], [4.033, 6.051, 19.35], [4.068, 0.08, 19.444], [4.035, 8.922, 19.341], [4.07, 2.879, 19.474], [0.064, 8.923, 19.357], [0.028, 2.889, 19.44], [2.053, 4.441, 19.39], [2.05, 10.532, 19.463], [6.055, 4.492, 19.353], [6.057, 10.493, 19.373], [6.046, 3.105, 21.63], [6.057, 9.038, 21.519], [2.066, 3.065, 21.647], [2.063, 9.111, 21.608], [2.062, 5.891, 21.527], [2.062, 11.934, 21.672], [6.057, 5.937, 21.51], [6.049, 11.866, 21.61], [0.033, 1.476, 21.622], [0.07, 7.497, 21.504], [4.072, 1.475, 21.697], [4.047, 7.498, 21.476]]}, "structure_relaxed_in_r2scan": {"lattice_angstrom": [[8.015, 0.0, 0.0], [0.0, 12.022, 0.0], [-2.177, 1.344, 38.952]], "species": ["Al", "Al", "Al", "Al", "Al", "Al", "Al", "Al", "Au", "Au", "Au", "Au", "Au", "Se", "Al", "Au", "Al", "Al", "Al", "Al", "Se", "Se", "Se", "Se", "Se", "Se", "Zn", "Zn", "Zn", "Zn", "Zn", "Zn", "Se", "Se", "Se", "Se", "Se", "Se", "Zn", "Zn", "Zn", "Zn", "Zn", "Zn", "Se", "Se", "Se", "Se", "Se", "Se", "Zn", "Zn", "Zn", "Zn", "Zn", "Zn", "Se", "Se", "Se", "Se", "Se", "Se", "Zn", "Zn", "Zn", "Zn", "Zn", "Zn", "Se", "Se", "Se", "Se", "Se", "Se", "Zn", "Zn", "Zn", "Zn", "Zn", "Zn", "Se", "Se", "Se", "Se", "Se", "Se", "Zn", "Zn", "Zn", "Zn", "Zn", "Zn", "Se", "Se", "Se", "Se", "Se", "Se", "Zn", "Zn", "Zn", "Zn", "Zn", "Zn", "Se", "Se", "Se", "Se", "Se", "Se", "Zn", "Zn", "Zn", "Zn", "Zn", "Se", "Se", "Se", "Se", "Se", "Se", "Al", "Al", "Al", "Al", "Al", "Al", "Au", "Au", "Au", "Au", "Au", "Al", "Al", "Au", "Al", "Al", "Al", "Al", "Al", "Al", "Al", "Al", "Al", "Al", "Al", "Al", "Al", "Al", "Au", "Au", "Au", "Au", "Al", "Al", "Al", "Al", "Al", "Al", "Al", "Al", "Au", "Au", "Au", "Au", "Al", "Al", "Al", "Al", "Al", "Al", "Al", "Al", "Au", "Au", "Au", "Au"], "cartesian_positions_angstrom": [[2.237, 1.678, -15.249], [2.12, 10.556, -15.309], [6.248, 1.625, -15.158], [6.377, 10.643, -15.189], [2.281, 7.505, -15.229], [6.205, 7.485, -15.293], [6.269, 4.753, -15.34], [2.212, 4.766, -15.209], [4.25, 3.219, -15.224], [0.21, 3.259, -15.238], [0.199, 8.903, -15.216], [4.261, 9.166, -15.113], [4.313, 6.072, -14.204], [2.214, 0.066, -13.433], [4.383, 11.018, -13.281], [6.666, 0.128, -13.157], [0.703, 8.141, -12.813], [0.745, 3.867, -12.804], [3.326, 7.946, -12.631], [3.392, 3.843, -12.702], [8.015, 6.007, -11.556], [7.96, 1.992, -11.41], [7.999, 10.046, -11.419], [4.055, 1.984, -11.291], [4.071, 9.832, -11.178], [3.991, 5.925, -11.256], [1.998, 1.962, -9.99], [6.029, 2.126, -9.914], [1.892, 10.07, -9.906], [6.095, 6.006, -9.945], [6.177, 9.944, -9.832], [1.883, 5.988, -9.909], [6.036, 0.019, -8.556], [1.961, 3.981, -8.527], [1.986, 8.014, -8.53], [2.005, 0.013, -8.495], [6.032, 4.064, -8.464], [6.043, 7.957, -8.466], [4.04, -0.002, -7.11], [8.004, 0.007, -7.093], [3.976, 4.017, -7.108], [3.992, 8.001, -7.09], [0.014, 4.006, -7.053], [0.029, 8.006, -7.046], [4.01, 2.006, -5.692], [4.0, 6.007, -5.674], [4.011, 10.015, -5.69], [-0.001, 1.997, -5.665], [0.008, 6.008, -5.65], [0.001, 10.025, -5.672], [6.011, 10.018, -4.25], [6.011, 2.004, -4.25], [6.011, 6.011, -4.25], [2.004, 10.018, -4.25], [2.004, 2.004, -4.25], [2.004, 6.011, -4.25], [6.011, 12.022, -2.834], [6.011, 4.007, -2.834], [6.011, 8.014, -2.834], [2.004, 12.022, -2.834], [2.004, 4.007, -2.834], [2.004, 8.014, -2.834], [0.0, 8.014, -1.417], [0.0, 0.0, -1.417], [0.0, 4.007, -1.417], [4.007, 8.014, -1.417], [4.007, 0.0, -1.417], [4.007, 4.007, -1.417], [0.0, 10.018, 0.0], [0.0, 2.004, 0.0], [0.0, 6.011, 0.0], [4.007, 10.018, 0.0], [4.007, 2.004, 0.0], [4.007, 6.011, 0.0], [2.004, 6.011, 1.417], [2.004, 10.018, 1.417], [2.004, 2.004, 1.417], [6.011, 6.011, 1.417], [6.011, 10.018, 1.417], [6.011, 2.004, 1.417], [2.004, 8.014, 2.834], [2.004, 12.022, 2.834], [2.004, 4.007, 2.834], [6.011, 8.014, 2.834], [6.011, 12.022, 2.834], [6.011, 4.007, 2.834], [4.007, 4.007, 4.25], [4.007, 8.014, 4.25], [4.007, 0.0, 4.25], [0.0, 4.007, 4.25], [0.0, 8.014, 4.25], [0.0, 0.0, 4.25], [3.999, 6.011, 5.653], [4.007, 10.03, 5.677], [4.002, 1.992, 5.668], [-0.001, 6.01, 5.65], [-0.008, 10.031, 5.673], [0.014, 1.992, 5.665], [6.017, 1.967, 7.055], [6.003, 6.165, 7.066], [2.006, 1.985, 7.098], [2.004, 6.128, 7.087], [2.003, 9.912, 7.107], [6.004, 9.915, 7.121], [6.026, 4.024, 8.377], [2.001, 4.012, 8.467], [1.803, 8.014, 8.555], [2.0, 12.015, 8.561], [6.023, 12.025, 8.548], [6.137, 8.018, 8.59], [3.953, 8.016, 9.519], [4.064, 3.994, 9.764], [7.965, 4.04, 9.815], [4.017, 0.027, 9.93], [-0.002, 12.02, 9.979], [8.033, 6.061, 11.159], [4.04, 6.009, 11.182], [0.008, 9.929, 11.278], [4.036, 9.939, 11.298], [4.097, 2.112, 11.398], [7.95, 2.112, 11.407], [1.979, 5.601, 12.487], [2.02, 2.73, 12.643], [1.975, 9.859, 12.637], [6.092, 9.144, 12.72], [6.089, 6.44, 12.689], [6.046, 2.22, 13.275], [2.032, 7.669, 13.953], [6.045, 4.637, 14.644], [2.05, 1.36, 14.709], [2.041, 4.399, 14.845], [6.042, 10.389, 14.96], [4.426, 0.29, 14.843], [7.675, 0.282, 14.829], [2.033, 10.632, 15.087], [3.999, 6.109, 14.955], [0.078, 6.107, 14.985], [4.015, 8.963, 15.072], [0.055, 8.956, 15.089], [4.166, 2.974, 15.114], [7.929, 2.976, 15.1], [2.039, 9.145, 17.254], [2.048, 3.034, 17.235], [6.05, 9.018, 17.202], [6.05, 3.123, 17.163], [6.051, 11.858, 17.184], [6.054, 5.903, 17.098], [2.047, 11.952, 17.328], [2.04, 5.816, 17.154], [4.01, 7.456, 17.166], [4.088, 1.494, 17.262], [0.075, 7.461, 17.199], [0.002, 1.493, 17.232], [0.047, 6.01, 19.348], [0.029, 0.062, 19.399], [4.058, 6.003, 19.309], [4.07, 0.063, 19.434], [4.034, 8.952, 19.302], [4.063, 2.889, 19.476], [0.062, 8.932, 19.348], [0.037, 2.893, 19.437], [2.048, 4.446, 19.352], [2.042, 10.522, 19.444], [6.06, 4.461, 19.321], [6.062, 10.488, 19.361], [6.06, 3.09, 21.591], [6.06, 9.027, 21.48], [2.068, 3.051, 21.596], [2.061, 9.096, 21.571], [2.068, 5.886, 21.478], [2.066, 11.933, 21.612], [6.053, 5.906, 21.474], [6.052, 11.852, 21.595], [0.036, 1.465, 21.599], [0.058, 7.475, 21.478], [4.078, 1.465, 21.65], [4.058, 7.492, 21.391]]}}], "notes_on_the_results": {"notes": ["in cells 1, 2 and 3 the two interfaces together are rich in the semiconductor's anions, as the search could choose among a face's endings and add atoms; a real contact with fewer to draw on could have another barrier", "the search could add or remove atoms at the chemical potentials given, as if from a reservoir, and the interface energy includes what that gained; had the two crystals been their only source, with pure elements left over, the same cells would give 1.40 J/m², or less if those elements reacted in turn", "the calculated gap is 0.2 to 0.4 eV narrower than the measured one"]}, "run_times": ["structure search with the learned potential PET-MAD, 5 runs (117 to 177 atoms): 609 to 866 s each on 16 vCPUs (AMD EPYC).", "r²SCAN relaxation in our DFT code, 3 runs (135 to 177 atoms): 112 to 272 s each on 16 vCPUs (AMD EPYC, Intel Xeon).", "r²SCAN single point in our DFT code (135 atoms): 2,874 s on 16 vCPUs (Intel Xeon).", "r²SCAN single point in our DFT code, 2 runs (176 to 177 atoms): 136 to 189 s each on 60 vCPUs (Intel Xeon)."]}